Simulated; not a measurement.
{"material": "amorphous SiO₂/largely crystalline HfO₂ with an oxide layer of 75% Ti and 25% W", "family": "dipole layers between amorphous silica and largely crystalline hafnia", "design": {"dopant": "W", "codopant": "Ti", "share": 75}, "added_cations_1e14_per_cm2": {"Ti": 5.44, "W": 1.81}, "method": "Learned potentials made this structure. NEP89 quenched the two films, and PET-MAD relaxed them, and then, with every mass set to 25 u, melted the middle of the stack at 5000 K, held it at 3200 K for 4.5 ps, cooled it to 1400 K in 9 ps and then to 100 K, and relaxed it. r²SCAN at 500 eV (PAW, Γ point, dipole correction) then relaxed it for up to 12 steps, towards 0.12 eV/Å. Atoms tagged 0 stayed where the potentials put them, and those tagged 2 moved as one body. The undoped stacks' and crystalline oxides' values were calculated beforehand in the DFT code, with the same PAW files. A threshold shift is the vacuum step of a blank, which is the same stack with a layer of HfO₂, less this stack's.", "check_against_measurements": "This method missed its check: for six elements, differences between mean shifts were 0.32 V off, where 0.25 was allowed and predicting no change gives 0.44. That supports a large change's direction, and not its size. The other quantities are unchecked. Measured with Ti alone, in other stacks: about +0.25 V for 1 nm of its oxide (Maeng et al., Applied Physics Letters 96, 082905, 2010). No measured shift was compared for W.", "limits": "There is no silicon channel, gate metal or fixed charge, and the layer was put at the interface by hand. The potentials have no explicit long-range electrostatics. PET-MAD's energies favour large dipoles more than r²SCAN's do, so it probably exaggerates differences between layers. The slab's free faces can set its gap. The melt's height is fixed by an assumed volume for each oxide, which the added thickness mostly repeats.", "note": "This is one small glass. Its step scatters from glass to glass by 0.6 to 1.2 V, depending on the layer, so only the mean of many is a prediction. A state's shares are as the DFT code divides it among the atoms, and another division would give other shares.", "zero_of_the_shifts": "The blank only adds HfO₂ to HfO₂, which should shift nothing, yet its vacuum step lies 0.26 ± 0.05 V from that of the stack with no layer, for an unknown cause. So the zero of these shifts is unsure by about that much, and those from the blank were mostly more negative than the measured ones. This layer's mean shift is negative from the blank and positive from the stack with no layer, so the calculation doesn't show which way it moves a threshold.", "threshold_shift_of_all_cells_V": {"mean": -0.244, "standard_error": 0.078, "cells": 125, "mean_from_the_stack_with_no_layer": 0.011}, "r2SCAN": {"vacuum_step_hafnia_less_silica_eV": -1.375, "slab_gap_eV": 2.729, "highest_filled_state_shares": {"O": 0.94, "Si": 0.0, "Hf": 0.05, "Ti": 0.0, "W": 0.0}, "lowest_empty_state_shares": {"O": 0.35, "Si": 0.0, "Hf": 0.05, "Ti": 0.05, "W": 0.54}, "threshold_shift_V": 0.627, "largest_force_left_eV_per_angstrom": 0.111, "dopants": {"Ti": {"effective_coordination_number": 4.4, "oxygen_bond_angstrom": 1.864, "share_of_its_oxygens_on_Si": 0.43, "share_of_its_oxygens_on_Hf": 0.24}, "W": {"effective_coordination_number": 5.7, "oxygen_bond_angstrom": 1.906, "share_of_its_oxygens_on_Si": 0.08, "share_of_its_oxygens_on_Hf": 0.75}}, "Si_O_Si_bridges": 42, "oxygens_on_one_Si": 12, "O_O_bonds": 0}, "structure_from_the_learned_potentials": {"cell_angstrom": [10.5, 10.5, 29.0], "elements": "O Si Si O Si Si O O O O O O O O Si Si O Si O O Si O Si O O O O O O O O O Si Si Si Si O Si O O O O O O O O O Si Si Si O O Si O Si Si Si O O Si O Si O O O O O O O O Si O O O O Hf O Hf Hf O O Hf O O Hf O O O O O O O O O Hf O O O O Hf Hf O Hf Hf Hf O O Hf O Hf O O Hf Hf Hf O Hf O Hf Hf O Hf O O O O O O O O O O O O Hf O O Hf O O Hf Hf O O O O O O O O Ti Ti O O Ti W Ti O O O O O O Ti W Ti O O O O", "tags": "00111101010010011110101010000111100000111001111110000100010111100000100121211221211121122222111212121221122221222221121211111112212111122221121211111111111111111111111111", "positions_angstrom": [[3.792, 8.636, 7.606], [7.759, 6.128, 5.873], [9.733, 1.189, 9.418], [6.018, 0.205, 10.266], [0.069, 8.7, 8.887], [2.068, 9.397, 10.999], [2.529, 9.743, 5.676], [4.103, 5.036, 9.779], [0.84, 8.974, 7.48], [9.621, 7.414, 8.813], [9.82, 1.981, 8.008], [0.315, 0.647, 5.988], [1.073, 8.469, 10.133], [5.934, 2.507, 5.582], [5.158, 8.145, 8.347], [7.467, 2.35, 11.1], [8.317, 3.571, 11.724], [3.189, 1.06, 9.049], [7.013, 1.555, 12.429], [5.305, 6.587, 7.964], [1.938, 2.642, 14.411], [7.894, 6.068, 7.484], [4.872, 5.033, 11.198], [7.062, 10.428, 5.536], [6.272, 2.701, 10.022], [6.581, 5.103, 5.424], [7.075, 1.338, 7.734], [5.059, 8.904, 5.299], [7.426, 7.683, 5.464], [4.952, 8.101, 9.936], [3.056, 8.442, 11.815], [8.318, 1.405, 10.126], [8.046, 5.093, 11.246], [0.003, 4.905, 6.011], [1.467, 10.311, 6.761], [2.9, 5.617, 5.806], [6.392, 8.9, 7.604], [5.436, 4.038, 5.89], [4.365, 3.709, 11.986], [4.465, 6.368, 12.0], [2.164, 2.383, 12.731], [0.161, 3.307, 5.858], [8.515, 2.015, 5.685], [6.463, 5.221, 11.012], [1.257, 10.282, 12.102], [2.162, 1.313, 15.274], [3.025, 2.259, 10.172], [8.718, 6.548, 13.888], [6.086, 1.34, 9.061], [7.073, 1.446, 6.116], [10.377, 5.223, 7.61], [4.625, 1.343, 8.314], [3.629, 8.592, 5.97], [8.818, 5.159, 9.835], [6.535, 8.962, 5.965], [9.963, 1.967, 6.388], [4.356, 5.309, 8.229], [4.246, 1.034, 12.255], [9.2, 5.596, 5.29], [3.496, 2.366, 11.727], [2.983, 10.246, 9.966], [4.544, 7.904, 11.501], [9.804, 10.097, 9.184], [1.372, 5.433, 5.338], [4.016, 4.548, 5.218], [2.956, 5.472, 7.431], [5.168, 4.098, 7.505], [2.117, 0.875, 7.835], [8.06, 2.741, 15.122], [3.246, 7.139, 5.398], [9.157, 5.873, 8.463], [1.694, 6.361, 14.998], [4.332, 7.475, 23.782], [0.809, 6.559, 19.89], [0.834, 10.289, 23.737], [6.028, 0.036, 19.673], [4.332, 9.294, 20.12], [0.834, 3.669, 22.247], [4.334, 8.921, 22.26], [8.984, 4.26, 17.734], [6.086, 5.084, 21.765], [2.656, 5.503, 19.656], [6.041, 3.994, 18.238], [6.355, 9.437, 18.021], [4.333, 3.668, 22.249], [2.708, 1.485, 18.014], [2.198, 9.181, 15.014], [6.086, 10.334, 21.775], [0.833, 5.035, 23.722], [7.831, 10.288, 23.736], [7.836, 5.036, 23.722], [2.584, 5.083, 21.766], [7.931, 3.914, 20.102], [0.991, 9.05, 20.059], [2.695, 10.462, 19.65], [7.831, 2.231, 23.778], [9.426, 5.428, 14.8], [7.831, 7.476, 23.78], [7.846, 1.228, 19.887], [6.083, 6.331, 23.352], [7.882, 8.055, 18.398], [4.332, 2.229, 23.78], [0.834, 8.922, 22.262], [9.625, 3.794, 15.732], [1.024, 2.639, 18.395], [2.584, 2.554, 21.964], [9.584, 7.808, 21.97], [7.833, 8.922, 22.26], [9.582, 10.335, 21.78], [5.99, 5.454, 19.628], [6.083, 7.808, 21.969], [2.583, 10.335, 21.777], [9.583, 6.329, 23.352], [9.582, 1.087, 23.361], [2.583, 6.33, 23.352], [4.647, 5.659, 16.0], [9.488, 5.332, 19.574], [0.833, 2.231, 23.776], [9.602, 0.243, 19.698], [6.083, 1.083, 23.358], [7.774, 6.493, 19.823], [7.743, 2.708, 18.474], [7.853, 0.341, 16.025], [0.937, 1.144, 19.882], [0.756, 3.97, 19.89], [4.319, 6.49, 19.667], [7.776, 9.198, 20.134], [9.582, 2.556, 21.966], [4.337, 10.287, 23.734], [2.088, 6.638, 17.857], [4.334, 5.034, 23.722], [2.943, 4.144, 18.106], [6.392, 6.603, 17.741], [4.319, 1.276, 19.991], [2.626, 5.164, 16.241], [9.584, 5.083, 21.764], [6.082, 2.555, 21.965], [7.832, 3.67, 22.247], [2.584, 7.809, 21.97], [7.125, 6.409, 14.435], [4.429, 2.684, 18.59], [2.583, 1.086, 23.359], [4.543, 0.025, 16.308], [0.833, 7.475, 23.781], [0.202, 1.724, 10.631], [9.649, 6.848, 18.201], [5.112, 8.218, 15.446], [8.601, 6.14, 12.316], [0.393, 8.115, 16.592], [2.122, 9.402, 17.913], [0.372, 1.324, 12.411], [2.798, 10.381, 16.244], [9.66, 9.264, 18.37], [4.327, 3.966, 20.177], [6.346, 9.815, 16.084], [6.055, 6.828, 15.899], [0.857, 7.933, 14.912], [7.488, 8.197, 16.261], [9.411, 0.762, 13.265], [2.941, 3.795, 14.846], [0.935, 3.809, 16.675], [5.619, 8.774, 12.31], [9.665, 7.844, 14.0], [7.893, 1.096, 14.34], [0.766, 7.942, 18.439], [5.776, 0.092, 12.188], [6.061, 1.539, 18.145], [0.325, 2.836, 14.231], [9.68, 1.787, 18.14], [6.354, 10.481, 14.131]]}, "structure_after_r2SCAN": {"cell_angstrom": [10.5, 10.5, 29.0], "elements": "O Si Si O Si Si O O O O O O O O Si Si O Si O O Si O Si O O O O O O O O O Si Si Si Si O Si O O O O O O O O O Si Si Si O O Si O Si Si Si O O Si O Si O O O O O O O O Si O O O O Hf O Hf Hf O O Hf O O Hf O O O O O O O O O Hf O O O O Hf Hf O Hf Hf Hf O O Hf O Hf O O Hf Hf Hf O Hf O Hf Hf O Hf O O O O O O O O O O O O Hf O O Hf O O Hf Hf O O O O O O O O Ti Ti O O Ti W Ti O O O O O O Ti W Ti O O O O", "tags": "00111101010010011110101010000111100000111001111110000100010111100000100121211221211121122222111212121221122221222221121211111112212111122221121211111111111111111111111111", "positions_angstrom": [[3.792, 8.636, 7.606], [7.759, 6.128, 5.873], [9.746, 1.171, 9.393], [6.133, 0.244, 10.214], [0.014, 8.722, 8.867], [2.062, 9.432, 10.984], [2.529, 9.743, 5.676], [4.086, 5.096, 9.783], [0.84, 8.974, 7.48], [9.609, 7.399, 8.854], [9.82, 1.981, 8.008], [0.315, 0.647, 5.988], [1.018, 8.575, 10.118], [5.934, 2.507, 5.582], [5.158, 8.145, 8.347], [7.49, 2.487, 11.084], [8.25, 3.736, 11.785], [3.187, 1.086, 9.031], [6.978, 1.724, 12.398], [5.305, 6.587, 7.964], [1.991, 2.779, 14.17], [7.894, 6.068, 7.484], [4.914, 5.112, 11.166], [7.062, 10.428, 5.536], [6.325, 2.76, 9.952], [6.581, 5.103, 5.424], [7.075, 1.338, 7.734], [5.059, 8.904, 5.299], [7.426, 7.683, 5.464], [4.956, 8.131, 9.934], [3.002, 8.39, 11.752], [8.447, 1.548, 10.227], [8.063, 5.199, 11.128], [0.003, 4.905, 6.011], [1.467, 10.311, 6.761], [2.9, 5.617, 5.806], [6.392, 8.9, 7.604], [5.436, 4.038, 5.89], [4.496, 3.739, 11.917], [4.498, 6.405, 12.026], [2.23, 2.431, 12.523], [0.161, 3.307, 5.858], [8.515, 2.015, 5.685], [6.485, 5.374, 10.898], [1.3, 10.269, 12.159], [2.058, 1.426, 15.021], [3.096, 2.345, 10.077], [8.906, 6.824, 13.49], [6.089, 1.386, 9.034], [7.073, 1.446, 6.116], [10.377, 5.223, 7.61], [4.625, 1.343, 8.314], [3.629, 8.592, 5.97], [8.809, 4.998, 9.722], [6.535, 8.962, 5.965], [9.963, 1.967, 6.388], [4.356, 5.309, 8.229], [4.322, 1.085, 12.155], [9.2, 5.596, 5.29], [3.602, 2.426, 11.613], [2.997, 10.301, 9.994], [4.528, 7.935, 11.492], [9.661, 10.083, 9.109], [1.372, 5.433, 5.338], [4.016, 4.548, 5.218], [2.956, 5.472, 7.431], [5.168, 4.098, 7.505], [2.117, 0.875, 7.835], [8.18, 2.895, 15.173], [3.246, 7.139, 5.398], [9.157, 5.873, 8.463], [1.939, 6.506, 14.448], [4.617, 7.642, 23.26], [1.111, 6.735, 19.384], [1.12, 10.456, 23.215], [6.301, 0.209, 19.186], [4.588, 9.466, 19.625], [1.119, 3.836, 21.725], [4.62, 9.088, 21.738], [9.248, 4.48, 17.315], [6.371, 5.251, 21.244], [2.971, 5.658, 19.142], [6.31, 4.11, 17.7], [6.506, 9.454, 17.654], [4.618, 3.836, 21.728], [2.983, 1.648, 17.552], [2.548, 9.314, 14.546], [6.371, 10.501, 21.254], [1.118, 5.202, 23.2], [8.117, 10.456, 23.215], [8.121, 5.203, 23.2], [2.869, 5.25, 21.244], [8.176, 4.066, 19.57], [1.241, 9.22, 19.547], [2.977, 10.642, 19.157], [8.116, 2.398, 23.256], [9.535, 5.675, 14.423], [8.116, 7.643, 23.259], [8.119, 1.401, 19.319], [6.368, 6.498, 22.83], [8.171, 8.203, 17.916], [4.617, 2.396, 23.258], [1.119, 9.09, 21.741], [9.793, 4.051, 15.362], [1.305, 2.801, 17.9], [2.87, 2.722, 21.443], [9.869, 7.975, 21.449], [8.119, 9.089, 21.739], [9.868, 10.502, 21.259], [6.301, 5.56, 19.11], [6.368, 7.975, 21.447], [2.868, 10.502, 21.256], [9.868, 6.497, 22.83], [9.867, 1.255, 22.839], [2.868, 6.498, 22.83], [4.904, 5.749, 15.482], [9.754, 5.482, 19.09], [1.119, 2.398, 23.255], [9.875, 0.41, 19.168], [6.368, 1.251, 22.837], [8.06, 6.663, 19.334], [8.002, 2.834, 17.868], [8.05, 0.45, 15.809], [1.207, 1.319, 19.382], [1.048, 4.136, 19.391], [4.636, 6.627, 19.136], [8.102, 9.39, 19.618], [9.868, 2.723, 21.445], [4.623, 10.454, 23.212], [2.384, 6.801, 17.346], [4.62, 5.202, 23.201], [3.214, 4.295, 17.589], [6.71, 6.668, 17.247], [4.605, 1.451, 19.501], [2.868, 5.354, 15.753], [9.87, 5.25, 21.243], [6.367, 2.723, 21.444], [8.118, 3.837, 21.726], [2.869, 7.976, 21.448], [7.287, 6.732, 13.936], [4.7, 2.822, 18.063], [2.869, 1.253, 22.838], [4.722, 0.262, 15.891], [1.119, 7.642, 23.259], [0.39, 1.592, 10.486], [9.937, 7.002, 17.697], [5.23, 8.368, 15.254], [8.782, 6.37, 11.932], [0.711, 8.257, 16.072], [2.397, 9.551, 17.434], [0.468, 1.369, 12.295], [2.983, 10.504, 15.812], [9.941, 9.423, 17.831], [4.613, 4.119, 19.65], [6.49, 9.941, 15.793], [6.259, 6.976, 15.472], [1.154, 8.107, 14.385], [7.703, 8.361, 15.82], [9.46, 0.909, 13.125], [3.127, 3.838, 14.5], [1.145, 4.058, 16.211], [5.563, 8.85, 12.296], [9.903, 8.08, 13.562], [8.003, 1.287, 14.207], [1.035, 8.082, 17.945], [5.851, 0.146, 12.098], [6.307, 1.638, 17.614], [0.393, 3.018, 13.887], [9.975, 1.966, 17.614], [6.572, 10.524, 13.935]]}, "run_times": ["melt and quench of 2 cells with the learned potential PET-MAD, 64 runs (170 atoms): 3,708 to 6,446 s each on 4 vCPUs (AMD EPYC).", "r²SCAN relaxation, 128 runs (170 atoms): 111 to 1,023 s each on 16 vCPUs (AMD EPYC, Intel Xeon).", "HSE06 single point, 4 runs (170 atoms): 633 to 946 s each on 16 vCPUs (AMD EPYC, Intel Xeon)."]}